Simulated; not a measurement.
{"formula": "Ba2Nb2O7", "space_group": "Cmc2_1", "property": "point defect", "of": {"defect": "Ti on Nb's site", "site": ["Nb", "4a", 0, 0.4389, 0.9934]}, "method": {"name": "r²SCAN supercell at one k-point, searched from several starting structures in PBEsol, relaxed in VASP, given its energies by single points in our DFT code, corrected for its size, and set against HSE06's band edges", "program": "VASP 6.6.1 for the supercells' structures, with our DFT code for their energies, our DFT code for the band edges and the permittivity, and pydefect 0.10.1 for the correction", "known_error": "Twenty-four acceptors' levels were 0.26 eV from measured ones on average, and mostly too deep; formation energies were 0.5 eV off for Schottky and Frenkel pairs, nearly all in halides, and a like calculation of neutral oxygen vacancies was 0.8 eV off. All those tests but the oxygen vacancies' had VASP's energies for the supercells, and not our DFT code's. The cells weren't relaxed again in our DFT code, which would usually change the energies only slightly."}, "notes": ["Where Ti has a partly filled d or f shell, its levels are less sure, since r²SCAN misplaces such a shell.", "Only the nearest neighbours are listed, so longer bonds may be left out. In such a compound of Nb, HSE06's gap may be too wide as well as too narrow, and the levels' depths err with it. The edges' error also passes into the formation energies of charged states, and of those with a shallow or localised carrier.", "The remaining notes are on the crystal's structure and ground state.", "In a wide-gap oxide of Ti, V, Nb, Ta, Mo or W, the gap in r²SCAN is typically 0 to 15% below the measured edge of absorption, by our tests."], "values": {"host_band_gap_eV": 4.26, "stable_charges": [2, -1], "further_charges_may_be_stable": true, "transition_levels": [{"charges": "+2/-1", "above_valence_band_eV": 1.05, "below_conduction_band_eV": 3.21}], "formation_energy_with_fermi_level_at_valence_band_top_eV": {"+2": null, "+1": 0.53, "-1": 2.56}, "formation_energy_with_fermi_level_in_mid_gap_eV": 0.43, "growth_for_these_energies": {"favours_the_defect": "most", "chemical_potentials_from_elements_at_0_K_eV": {"Ti": -7.91, "Nb": -7.82}, "in_equilibrium_with": ["the phases into which the crystal would decompose, in its place", "O₂ gas at 1000 K and 1 bar", "solid BaNb₂O₆ from the Materials Project", "solid Ba₅Nb₄O₁₅ from the Materials Project", "solid Ba₄Ti₁₃O₃₀ from the Materials Project"]}, "unpaired_electrons": {"+2": null, "-1": 0}}, "structure": {"cell": {"a": 4.018, "b": 27.277, "c": 6.019}, "sites": [["Ba", "4a", 0, 0.0514, 0], ["Ba", "4a", 0, 0.2008, 0.4276], ["Nb", "4a", 0, 0.3364, 0.451], ["Nb", "4a", 0, 0.4389, 0.9934], ["O", "4a", 0, 0.0531, 0.5242], ["O", "4a", 0, 0.1527, 0.9833], ["O", "4a", 0, 0.2873, 0.6632], ["O", "4a", 0, 0.2968, 0.2116], ["O", "4a", 0, 0.3906, 0.7828], ["O", "4a", 0, 0.403, 0.2788], ["O", "4a", 0, 0.4941, 0.7899]], "relaxed_in": "r²SCAN", "starting_structure": "a guess, made by putting other elements into another crystal's structure, and relaxing or resizing it with learned potentials"}, "ground_state": {"method": "r²SCAN", "program": "our DFT code", "energy_above_hull_meV_per_atom": 10, "magnetic_order": "none"}, "notes_on_the_results": {"notes": ["Charges from +3 to −1 were calculated, in a supercell of 88 atoms whose images lie 10.0 Å apart. There, at one mean-value k-point, away from Γ, VASP relaxed 16 defect structures with PBEsol, and then, with r²SCAN, the best at each charge that the defect held. A relaxation stops, often at its first step in the second functional, once it is predicted to gain under 4 meV more in the first or 8 meV in the second, and that gain is counted. One that runs out of steps may have up to 50 meV left. The size correction (after Kumagai and Oba) uses a static permittivity of 25 to 195 by axis. Of two sites it is on the one that is lowest at a charge of −1, by 0.11 eV in PBEsol. Its other charges were started only there, and on another site its levels may differ.", "Aligned by the mean electrostatic potential, HSE06's valence-band top lies 0.73 eV below r²SCAN's, and its conduction-band bottom 0.30 eV above r²SCAN's, whose gap is 3.23 eV with the supercell's settings. Unless it is said below, a deep level stays put while those edges move, so its depth changes by that edge's shift.", "The formation energies and levels are from single points in our DFT code with r²SCAN, at the same k-point, on the structures that VASP relaxed: the perfect cell's and the defect's at charges of +3, +2, +1, 0 and −1, and also as the trapped hole distorts it. The elements' energies are our DFT code's too, as the chemical potentials are. The structures, the spins, the orbitals that decide which states count and the relaxation that follows a capture are VASP's. So are r²SCAN's own gap and band edges above.", "The level (+2/−1) takes more than one electron at once (negative U), and there the charge +1 lies 0.07 eV higher and 0 lies 0.18 eV higher with its hole self-trapped (and its self-interaction taken out).", "At a charge of −1, it has 5 O at 1.78 to 2.05 Å, where Nb had 5 O at 1.83 to 2.03 Å. At a charge of +2, with one unpaired electron and 83% of the atoms' spin on two O, it has 6 O at 1.80 to 2.18 Å, where Nb had 5 O at 1.83 to 2.03 Å, and lies 0.5 Å off the site, and one O atom has moved 1.3 Å off its site, and two O have formed a bond of 1.35 Å.", "These energies put the crystal 10 meV per atom above its competing phases of other formulas, which is within the functional's error, so it is taken as level with them, which narrows the chemical potentials' range or fixes them.", "The following capture's numbers are only for information, and aren't settled, since one of its two states is never stable. At a charge of 0 the defect can capture an electron from the conduction-band bottom, which frees 3.38 eV. The atoms then move, by 3.2 amu^½ Å in mass-weighted distance, and give 1.17 eV to phonons, so the emission peaks at 2.22 eV. Of that relaxation, 0.33 eV is the correction for the cell's size, mostly for the ions' polarisation beyond it. The motion and its forces are only those within the cell. By the forces that set off that motion, the phonons' mean energy is 56 meV, and so the Huang–Rhys factor is 21. That makes the band 0.60 eV wide at half its height in the cold, and 0.68 eV at 300 K. The two states' parabolas cross 1.1 eV up, which is the classical barrier to capture without light. Any error in HSE06's gap passes into these energies. This capture is at the level (0/−1), 0.87 eV above the valence-band top and 3.38 eV below the conduction-band bottom. That isn't among the levels above, since the state at a charge of 0 misses being stable by 0.18 eV where it comes nearest. In that state the hole traps itself. 59% of its orbital is on one O, with 23% on another O nearby. The first O's bond to Ti, of 1.93 Å, lengthens by 0.10 Å, its bond to Nb, of 2.51 Å, lengthens by 0.14 Å, and its 4 bonds to Ba, of 2.83 to 2.90 Å, change by between −0.04 and +0.12 Å.", "O₂ is taken as no richer than at 1000 K and 1 bar, and all else is at 0 K. With the Fermi level near enough to the valence-band top, or less than 1.70 eV below the conduction-band bottom, its energy is below zero, so it would form until it had pushed the Fermi level back.", "With two or more holes, this defect may have a lower structure than the search found, since two O atoms can then bond, and not every pair was tried. So the values that this is likeliest to change aren't given, and the others are for the structures that were found."]}, "run_times": {"this_property": ["Our DFT code, r²SCAN single point (22 atoms, 40 k-points): 19 s on 4 vCPUs (AMD EPYC).", "Our DFT code, HSE06 single point (22 atoms, 36 k-points): 82 s on 16 vCPUs (AMD EPYC).", "Our DFT code, r²SCAN single point with band energies (22 atoms, 100 k-points, bands at 4 k-points): 35 s on 4 vCPUs (AMD EPYC).", "Our DFT code, r²SCAN DFPT Γ-point phonons, permittivity and Born charges with their ground state (22 atoms, 40 k-points, further k-points of its own for the field's response): 1.8 min on 16 vCPUs (AMD EPYC).", "Our DFT code, r²SCAN DFPT Γ-point phonons with their ground state (22 atoms, 120 k-points): 3.3 min on 16 vCPUs (AMD EPYC).", "pydefect, finite-size charge corrections, 30 runs: 2 to 5 s each on 4 vCPUs (AMD EPYC), summing to 95 s.", "Our DFT code, r²SCAN single point, 7 runs (88 atoms, 1 k-point): from 23 s to 2.0 min (spin-polarised) on 4 vCPUs (Intel Xeon), summing to 7.9 min.", "Our DFT code, r²SCAN single point with band energies (22 atoms, 100 k-points, bands at 14 k-points): 78 s on 4 vCPUs (Intel Xeon).", "Its runs, timed or not, include those on the perfect crystal, and any on an element, but not those behind its hull of competing phases."]}}